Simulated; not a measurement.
{"formula": "YPtIn6", "space_group": "P4/mmm", "property": "electric field gradients and quadrupole couplings", "method": {"name": "r²SCAN", "program": "dft", "known_error": "These runs use's own PAW data, which differ from the ground state's."}, "notes": ["The gradients are for atoms at rest. Vzz is the tensor's principal value of largest size. A coupling is the size of eQVzz/h, for the isotope's tabulated quadrupole moment Q (Stone, IAEA, INDC(NDS)-0833, 2021). A site's number counts its element's sites in the structure's order.", "Spin–orbit coupling is left out, which can move the gradients at and beside Pt and In. In our tests it moved some heavy elements' by next to nothing, and Bi's in Bi₂Se₃ by over half.", "At Y, In1 and In2, a coarser mesh of k-points may change the gradient by up to a quarter, or by 0.04 × 10²¹ V/m² where it is small.", "We haven't compared a gradient at Pt with measurement, so the known error doesn't cover it."], "structure": {"cell": {"a": 4.51, "c": 9.678}, "sites": [["Y", "1a", 0, 0, 0], ["Pt", "1b", 0, 0, 0.5], ["In", "2h", 0.5, 0.5, 0.1401], ["In", "4i", 0, 0.5, 0.3347]], "relaxed_in": "r²SCAN", "starting_structure": "a guess, made by putting other elements into a known structure and scaling its cell"}, "values": {"sites": {"Y": {"Vzz_1e21_V_per_m2": 4.58, "asymmetry": 0.0}, "Pt": {"Vzz_1e21_V_per_m2": 2.3, "asymmetry": 0.0, "Vzz_axis": "along c"}, "In1": {"Vzz_1e21_V_per_m2": -0.59, "asymmetry": 0.0, "isotope": "115In", "quadrupole_coupling_size_MHz": 11.0, "highest_NQR_line_MHz": 1.83}, "In2": {"Vzz_1e21_V_per_m2": 8.78, "asymmetry": 0.7, "isotope": "115In", "quadrupole_coupling_size_MHz": 164, "highest_NQR_line_MHz": 26.2}}}, "ground_state": {"method": "r²SCAN", "program": "dft", "energy_above_hull_meV_per_atom": 148, "magnetic_order": "none"}, "notes_on_the_results": {"notes": ["By Löwdin's projections in the DFT code, Pt's d orbitals hold 9.08 electrons, and dxy + dx²−y² − (dxz + dyz)/2 − dz² is +0.02, with z along the axis of Vzz. These counts move charge from anions to cations, so they compare only between sites with like neighbours, and to about 0.03 electron. A positive imbalance makes Vzz more positive, but uneven p orbitals, which aren't counted, often outweigh it.", "The gradient at Pt is what is left of large parts that cancel."]}, "run_times": {"this_property": ["r²SCAN single point with electric field gradients (8 atoms, 1,944 k-points): 94 s on 4 vCPUs (Intel Xeon).", "r²SCAN single point with electric field gradients on a coarser k-mesh as a check (8 atoms, 968 k-points): 46 s on 4 vCPUs (Intel Xeon).", "r²SCAN single point (8 atoms, 432 k-points): 17 s on 4 vCPUs (AMD EPYC).", "Together these used 10 vCPU-minutes."]}}